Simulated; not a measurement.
{"formula": "Ca3SbN", "space_group": "Pm-3m", "property": "electric field gradients and quadrupole couplings", "method": {"name": "r²SCAN", "program": "dft", "known_error": "In our tests on 74 crystals, 83 quadrupole couplings of various elements lay typically 10% from the measured ones, and within 25% four times in five, though small ones can be far off."}, "notes": ["The gradients are for atoms at rest. Vzz is the tensor's principal value of largest size. A coupling is the size of eQVzz/h, for the isotope's tabulated quadrupole moment Q (Stone, IAEA, INDC(NDS)-0833, 2021).", "Spin–orbit coupling is left out, which can move the gradients at and beside Sb. In our tests it moved some heavy elements' by next to nothing, and Bi's in Bi₂Se₃ by over half.", "The remaining notes are on the crystal's structure and ground state.", "With spin–orbit coupling a gap in r²SCAN is usually too narrow, so it needn't be nearer the real one than the gap without."], "caution": "The crystal's structure or ground state is in some doubt; see the notes after the results.", "values": {"sites": {"Ca": {"Vzz_1e21_V_per_m2": -9.39, "asymmetry": 0.0, "Vzz_axis": "along ⟨100⟩ (towards a neighbouring N)", "isotope": "43Ca", "quadrupole_coupling_size_MHz": 9.26, "highest_NQR_line_MHz": 1.99}, "Sb": {"Vzz_1e21_V_per_m2": 0.0}, "N": {"Vzz_1e21_V_per_m2": 0.0}}}, "structure": {"cell": {"a": 4.846}, "sites": [["Ca", "3c", 0, 0.5, 0.5], ["Sb", "1a", 0, 0, 0], ["N", "1b", 0.5, 0.5, 0.5]], "relaxed_in": "r²SCAN", "starting_structure": "a calculated one from the Materials Project"}, "ground_state": {"method": "r²SCAN", "program": "dft", "energy_above_hull_meV_per_atom": 0, "magnetic_order": "none"}, "notes_on_the_results": {"notes": ["Among the atoms of Ca, Vzz lies along 3 different directions.", "The remaining notes are on the crystal's structure and ground state.", "Learned potentials relaxed some other structures of this formula and put them higher, and DFT didn't calculate them, so one may still be lower.", "Without spin–orbit coupling, a narrow gap in r²SCAN of a compound of Sb, Te, Hg or Tl can be too wide as well as too narrow."]}, "run_times": {"this_property": ["r²SCAN single point with electric field gradients (5 atoms, 500 k-points): 5 s on 4 vCPUs (AMD EPYC)."]}}